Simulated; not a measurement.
{"formula": "Gd2SiO4Te", "space_group": "Pbcm", "property": "altermagnetism and spin splitting", "method": {"name": "r²SCAN", "program": "dft", "known_error": "Its classing of a given order agreed with a second analysis for all 137 antiferromagnets in our tests, so it is as sure as the calculated order and structure."}, "notes": ["The values leave out spin–orbit coupling.", "The remaining notes are on the crystal's structure and ground state.", "The gap in r²SCAN is typically 20 to 30% too narrow, by our tests.", "With spin–orbit coupling a gap in r²SCAN is usually too narrow, so it needn't be nearer the real one than the gap without.", "r²SCAN can choose the wrong magnetic order, or give one to a crystal that really has none."], "caution": "The crystal's structure or ground state is in some doubt; see the notes after the results.", "structure": {"cell": {"a": 6.189, "b": 7.077, "c": 11.11}, "sites": [["Gd", "4c", 0.1109, 0.25, 0], ["Gd", "4d", 0.3889, 0.5345, 0.25], ["Si", "4c", 0.6127, 0.25, 0], ["O", "8e", 0.2296, 0.5736, 0.034], ["O", "8e", 0.4483, 0.2342, 0.6164], ["Te", "4d", 0.0943, 0.911, 0.25]], "relaxed_in": "r²SCAN", "starting_structure": "a measured one from the Crystallography Open Database"}, "values": {"is_altermagnet": false, "largest_spin_moment_within_a_sphere_μB": 6.91, "best_other_order_less_best_altermagnet_meV_per_magnetic_atom": -0.6}, "ground_state": {"method": "r²SCAN", "program": "dft", "energy_above_hull_meV_per_atom": 0, "magnetic_order": "antiferromagnetic"}, "notes_on_the_results": {"notes": ["In the calculated order, spins are opposed in all of the Gd1–Gd1 pairs at 3.80 Å and in all of the Gd2–Gd2 pairs at 3.80 Å. An element's sites are numbered as they come in the structure. The real crystal's pattern can be another.", "It isn't an altermagnet, since an inversion takes one spin's atoms to the other's, which makes the two spins' bands the same at every k-point. Of the orders that were searched, the best altermagnet lies 0.6 meV per Gd higher. That compares the best order of each sort on the structure and k-points of the search's rougher runs, and so leaves out what each gains by relaxing.", "The remaining notes are on the crystal's structure and ground state.", "The ground state's band edges weren't searched for again with spin–orbit coupling, so its gap with that may be too wide."]}}